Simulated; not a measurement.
{"formula": "Na3LiP2O7", "space_group": "C222_1", "property": "quasiparticle band gap", "method": {"name": "G₀W₀ from r²SCAN, without phonons or spin–orbit coupling", "program": "dft", "known_error": "In our tests on 11 crystals to which it gave over 7 eV, G₀W₀ from r²SCAN missed the measured band gap by 0.45 eV on average and by up to 0.9, and was too wide in all five oxides and too narrow in three of four fluorides."}, "notes": ["Excitons absorb light below this gap: by some tens of meV in a covalent semiconductor, by up to several tenths of an eV in an oxide, and by 1 to 4 eV where molecular ions or separate groups, such as NO₂⁻ or VO₄³⁻, hold them.", "The DFT code gives the quasiparticle levels, and our own scripts extrapolate them in plane waves and k-points and interpolate them onto a denser mesh of k-points.", "Coordinates of k are in the reciprocal axes of the conventional cell."], "values": {"band_gap_eV": 8.95, "gap_type": "indirect", "valence_top_at": "zone-boundary point k = (0, 1, 0)", "conduction_bottom_at": "Γ", "least_direct_gap_eV": 9.06, "least_direct_gap_at": "Γ", "numerical_error_eV": 0.1, "quasiparticle_weight_at_valence_top": 0.82, "quasiparticle_weight_at_conduction_bottom": 0.88, "gap_between_the_same_states_in_r²SCAN_eV": 5.82, "gap_between_the_same_states_with_bare_exchange_eV": 15.4}, "structure": {"cell": {"a": 5.485, "b": 9.108, "c": 12.2}, "sites": [["Na", "4a", 0.1544, 0, 0], ["Na", "8c", 0.1271, 0.3268, 0.8802], ["Li", "4b", 0, 0.0399, 0.25], ["P", "8c", 0.1419, 0.3326, 0.1481], ["O", "4b", 0, 0.4097, 0.25], ["O", "8c", 0.0429, 0.3254, 0.4442], ["O", "8c", 0.147, 0.0621, 0.6276], ["O", "8c", 0.227, 0.1821, 0.1871]], "relaxed_in": "r²SCAN", "starting_structure": "a calculated one from the Materials Project"}, "ground_state": {"method": "r²SCAN", "program": "dft", "energy_above_hull_meV_per_atom": 0, "band_gap_eV": 5.82, "magnetic_order": "none"}, "notes_on_the_results": {"notes": ["On 24 k-points, with the screening and the empty bands cut off at 100 eV, G₀W₀'s gap is an unconverged 8.28 eV. Extrapolating the mesh, from 12 and 24 points, changes that by −0.01 eV. Extrapolating the basis, by runs with harder PAW files and cutoffs of up to 260 eV on a coarser mesh, and by a remainder that is fitted to higher cutoffs in small cells, changes it by +0.68 eV. The numerical error is about ±0.10 eV, mostly from the basis.", "Leaving out phonons usually makes so wide a gap wider than the real one, but G₀W₀ itself can fall short here, and the two errors then partly cancel: against measured gaps with the phonons' narrowing removed, G₀W₀ from r²SCAN was 0.3 eV too narrow in MgO and 0.9 in LiF."]}, "run_times": {"this_property": ["G₀W₀@r²SCAN quasiparticle energies with their ground state, 3 runs (26 atoms): from 39 s (4 k-points, 774 bands, 100 eV screening cutoff) to 1.8 min (12 k-points, 774 bands, 100 eV screening cutoff) on 4 vCPUs (Intel Xeon), summing to 3.5 min.", "G₀W₀@r²SCAN quasiparticle energies with their ground state, 2 runs (26 atoms): 25 s (4 k-points, 1,549 bands, 165 eV screening cutoff) and 55 s (24 k-points, 774 bands, 100 eV screening cutoff) on 16 vCPUs (Intel Xeon).", "G₀W₀@r²SCAN quasiparticle energies with their ground state (26 atoms, 4 k-points, 2,983 bands, 260 eV screening cutoff): 55 s on 60 vCPUs (Intel Xeon).", "r²SCAN single point with band energies (26 atoms, 30 k-points, bands at 7 k-points): 15 s on 4 vCPUs (Intel Xeon).", "Together these used 91 vCPU-minutes."]}}